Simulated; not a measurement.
{"formula": "RbTlGeOSe2", "space_group": "C2/m", "property": "electric field gradients and quadrupole couplings", "method": {"name": "r²SCAN+rVV10", "program": "dft", "known_error": "In our tests on 74 crystals, 83 quadrupole couplings of various elements lay typically 10% from the measured ones, and within 25% four times in five, though small ones can be far off."}, "notes": ["The gradients are for atoms at rest. Vzz is the tensor's principal value of largest size. A coupling is the size of eQVzz/h, for the isotope's tabulated quadrupole moment Q (Stone, IAEA, INDC(NDS)-0833, 2021). A site's number counts its element's sites in the structure's order.", "Spin–orbit coupling is left out, which can move the gradients at and beside Tl. In our tests it moved some heavy elements' by next to nothing, and Bi's in Bi₂Se₃ by over half.", "We haven't compared a gradient at Tl with measurement, so the known error doesn't cover it.", "The remaining notes are on the crystal's structure and ground state.", "The gap in r²SCAN+rVV10 is typically 20 to 30% too narrow, by our tests."], "caution": "Some of these results are doubtful; see the notes after them.", "values": {"sites": {"Rb": {"Vzz_1e21_V_per_m2": 3.58, "asymmetry": 0.42, "Vzz_axis": "along c", "isotope": "87Rb", "quadrupole_coupling_size_MHz": 11.6, "highest_NQR_line_MHz": 5.95}, "Tl": {"Vzz_1e21_V_per_m2": -13.6, "asymmetry": 0.63}, "Ge": {"Vzz_1e21_V_per_m2": 8.89, "asymmetry": 0.36, "isotope": "73Ge", "quadrupole_coupling_size_MHz": 42.1, "highest_NQR_line_MHz": 6.95}, "O": {"Vzz_1e21_V_per_m2": -9.02, "asymmetry": 0.96, "isotope": "17O", "quadrupole_coupling_size_MHz": 5.58, "highest_NQR_line_MHz": 1.49}, "Se1": {"Vzz_1e21_V_per_m2": 33.1, "asymmetry": 0.33}, "Se2": {"Vzz_1e21_V_per_m2": 34.5, "asymmetry": 0.08}}}, "structure": {"cell": {"a": 13.086, "b": 6.61, "c": 9.914, "beta": 129.23}, "sites": [["Rb", "4i", 0.2147, 0, 0.1137], ["Tl", "4i", 0.1061, 0, 0.3816], ["Ge", "4i", 0.4021, 0, 0.8295], ["O", "4g", 0, 0.3075, 0], ["Se", "4i", 0.1904, 0, 0.7376], ["Se", "4i", 0.426, 0, 0.6199]], "relaxed_in": "r²SCAN+rVV10", "starting_structure": "a calculated one from the Open Quantum Materials Database"}, "ground_state": {"method": "r²SCAN+rVV10", "program": "dft", "energy_above_hull_meV_per_atom": 29, "magnetic_order": "none"}, "notes_on_the_results": {"notes": ["Where the asymmetry is near 1, Vzz's sign and axis say little.", "The remaining notes are on the crystal's structure and ground state.", "The crystal's relaxation began in space group P-1 with 12 atoms in the primitive cell, and ended within 0.03 Å of the higher symmetry of space group C2/m."]}, "run_times": {"this_property": ["r²SCAN+rVV10 single point with electric field gradients (12 atoms, 120 k-points): 15 s on 16 vCPUs (Intel Xeon)."]}}